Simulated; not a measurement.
{"step": "cyclo[CH(O)CH2CH2CHCHCH2CH2CH]* → cod* + O*", "abbreviations": {"cod": "1,5-cyclooctadiene, C8H12"}, "face": "Ru(0001)", "about": "Part of a network of reactions for the thermal atomic layer deposition of Ru on itself. The slab was cut from the crystal at rev-vdW-DF2's lattice (a = 2.711, c = 4.276 Å), and is 6.4 Å thick, with its lowest 50% of atoms held. In rev-vdW-DF2's tests of this slab with Cl, CO and an adatom, a finer k-mesh than the energies' moved an energy of adsorption by up to 0.01 eV (0.5%), a wider cell (where the site was the same) by 0.01 eV (0.6%), and more held layers by 0.07 eV (3.3%), where the percentages are of those energies' mean size.", "method": "Plane-wave PAW DFT in our DFT code. rev-vdW-DF2 made the structures and vibrations, from starts that learned potentials proposed, and r²SCAN+rVV10, optB88-vdW and RPBE are single points on those structures. optB88-vdW is close kin to rev-vdW-DF2, so their agreement shows little, and RPBE has no dispersion, so it binds large fragments too weakly. A star marks what is adsorbed. Each fragment is alone in its cell on a clean face, where a film that grows is crowded and rough. Energies are electronic, with no zero-point energy unless they say so. The slab is Ru64, with its lowest 32 atoms held, in a cell of 1.02 nm² by 25 Å, with a dipole correction. Its k-mesh is 2×2 shifted for structures and 3×3 shifted for energies, which are extrapolated from a Gaussian smearing of 0.2 eV. Each energy had a search for lower electronic states. rev-vdW-DF2's also tested for a magnet, and the other methods have spin only where it found one. Wavenumbers are with the slab held still, so by the reduced mass the stretch of a bond to one of its atoms is too low, by up to about half where that atom is much the lighter. Reactants and products are each at their lowest found, and apart, from runs that aren't among those timed here. Atoms count as bonded within 1.22 times the sum of their covalent radii plus 0.1 Å, and hollows of different stacking aren't told apart.", "search": "The learned potential PET-MAD began 18 scans and 40 guesses with the bonds half made, and refined the lowest, which it also tried at 24 other places. Another learned potential climbed from 32 copies of the lowest tops. DFT tried 4 of the lowest paths, and a lower one may exist. Moves between sites and conformers are taken to be faster than the step. One calculator jumped between all these structures, which is the likely cause of any warning on its trajectory's energy.", "known_errors": ["Against 15 barriers of small molecules on Ru, Rh, Ir and NiAl, derived from measurements (three are those of functionals that match molecular beams, one of them RPBE), the mean absolute error was 0.41 eV (46% of the mean size) in rev-vdW-DF2, 0.50 (55%) in r²SCAN+rVV10, 0.35 (39%) in optB88-vdW and 0.16 (18%) in RPBE. On average rev-vdW-DF2 put the 7 from the gas 0.56 eV (77%) too low, the 5 splittings on the surface 0.29 eV (31%) too low and the 3 recombinations 0.28 eV (22%) too high. In rev-vdW-DF2, 29 differences between them of over 0.2 eV (0.87 on average) were 58% off, and 86% had the right sign. So rev-vdW-DF2 missed our pass mark (0.2 eV and 25%, with differences under 50% off and 85% right in sign). RPBE met it. Trends between faces are barely tested. No measured case had a halogen, a precursor or a large ligand, or was on Mo or a silicide.", "A random 162 steps were searched again on PET-MAD alone, about three times as hard and from another seed. In rev-vdW-DF2 its top was over 0.1 eV lower (about 14% of a typical barrier) in 24, and that much higher in 11. Only 10 of the lower ones were converged saddles that lead to the products, and those were at most 0.5 eV lower.", "As a test of the program alone, VASP made r²SCAN+rVV10 single points on the same structures for 1099 steps of smaller fragments without spin. Its barriers differed from our DFT code's by a mean 0.004 eV (0.6% of their mean size), and by at most 0.03."], "outcome": "The top is a saddle that was converged on DFT's forces, with a negative curvature along its mode. DFT relaxations from its two sides gave the structures before and after it. Those could stop at 0.05 eV/Å, so either may be a shelf and no true minimum.", "top_above_the_reactants_eV": {"rev-vdW-DF2": 0.7, "r²SCAN+rVV10": 0.82, "optB88-vdW": 0.57, "RPBE": 0.74, "range": "0.25 eV, 35% of their mean size (0.25 eV without RPBE)"}, "reaction_energy_eV": {"rev-vdW-DF2": -1.0, "r²SCAN+rVV10": -1.11, "optB88-vdW": -0.93, "RPBE": -0.89, "range": "0.22 eV, 22% of their mean size (0.18 eV without RPBE)", "signs": "agree"}, "rates": {"about": "By transition-state theory, at kT/h over the highest in free energy of the top and the two sides, with no tunnelling, diffusion or count of equivalent paths. Where two fragments meet, a constant is per site, and is to be multiplied by both coverages. The adsorbate's atoms vibrate harmonically on a rigid slab, with imaginary modes and those under 50 cm⁻¹ raised to that, which understates the entropy of what is loosely bound.", "°C": [200, 300, 400], "forward": {"rev-vdW-DF2_zero_point_change_to_the_top_eV": 0.01, "rev-vdW-DF2_prefactor_over_the_top_at_300_°C_per_s": "1.0e+13", "log10_rate_constant_per_s": {"rev-vdW-DF2": [5.4, 6.8, 7.8], "r²SCAN+rVV10": [4.1, 5.7, 6.9], "optB88-vdW": [6.8, 7.9, 8.8], "RPBE": [5.0, 6.5, 7.5], "range": [2.7, 2.2, 1.9], "range_without_RPBE": [2.7, 2.2, 1.9]}}, "backward": {"rev-vdW-DF2_zero_point_change_to_the_top_eV": 0.07, "rev-vdW-DF2_prefactor_over_the_top_at_300_°C_per_s": "7.2e+12", "log10_rate_constant_per_s": {"rev-vdW-DF2": [-6.1, -2.8, -0.4], "r²SCAN+rVV10": [-8.6, -4.8, -2.1], "optB88-vdW": [-4.0, -1.0, 1.1], "RPBE": [-5.3, -2.1, 0.2], "range": [4.6, 3.8, 3.2], "range_without_RPBE": [4.6, 3.8, 3.2]}}}, "in_rev-vdW-DF2": {"apart": {"cyclo[CH(O)CH2CH2CHCHCH2CH2CH]*": "O to 1 Ru; C to 2 Ru (×3); H to 1 Ru (×3)", "cod*": "C to 2 Ru (×4); H to 1 Ru (×4)", "O*": "O to 3 Ru"}, "along_the_path": {"before": {"eV_against_the_top_on_the_structures_mesh": -0.41, "parting_O1–C2_Å": 1.45, "bonded": "O to 2 Ru; C to 1 Ru (×2); C to 2 Ru; H to 1 Ru"}, "top": {"eV_against_the_top_on_the_structures_mesh": 0.0, "parting_O1–C2_Å": 1.91, "bonded": "O to 3 Ru; C to 1 Ru (×2); C to 2 Ru; H to 1 Ru"}, "after": {"eV_against_the_top_on_the_structures_mesh": -1.36, "parting_O1–C2_Å": 3.23, "bonded": "O to 3 Ru; C to 1 Ru (×4); H to 1 Ru"}}, "at_the_top": {"bonds_to_the_slab_Å": {"O1–Ru(s)": [2.02, 2.05, 2.18], "C4–Ru(s)": [2.26], "C12–Ru(s)": [2.14], "C14–Ru(s)": [2.24, 2.38], "H15–Ru(s)": [1.86]}, "own_bonds_Å": {"C2–C4": 1.45, "C4–C6": 1.53, "C6–C9": 1.53, "C9–C12": 1.52, "C12–C14": 1.5, "C14–H15": 1.18, "C14–C16": 1.54, "C2–C19": 1.5, "C16–C19": 1.55}, "bader_charge_e": -1.07, "bader_charges_e": {"O1": -0.87, "C2": 0.12, "C4": -0.16, "C6": 0.04, "C9": 0.05, "C12": -0.14, "C14": -0.2, "C16": 0.06, "C19": 0.06}, "work_function_eV": {"clean": 5.3, "with_it": 4.11}, "d_band_centre_of_the_bonded_atoms_when_clean_eV": -1.46, "largest_move_of_a_slab_atom_Å": 0.18, "wavenumbers_cm-1": "432i 86 104 137 190 203 220 238 293 310 314 351 383 457 460 494 564 613 677 721 759 791 814 830 856 916 943 964 979 1004 1036 1058 1093 1142 1168 1183 1187 1201 1221 1260 1280 1285 1320 1330 1339 1360 1405 1414 1419 1441 1466 2129 2797 2802 2841 2860 2883 2888 2921 2942 2943 2982 3028", "structure_Å": "O1 0.00 0.00 1.37; C2 1.17 0.49 2.78; H3 1.38 -0.57 2.95; C4 2.30 1.26 2.28; H5 3.18 0.59 2.26; C6 2.71 2.57 2.96; H7 3.57 2.97 2.38; H8 3.14 2.33 3.96; C9 1.70 3.71 3.15; H10 2.28 4.64 3.26; H11 1.18 3.58 4.12; C12 0.65 3.94 2.09; H13 0.22 4.96 2.26; C14 -0.47 2.95 1.92; H15 -1.45 3.60 1.83; C16 -0.89 2.05 3.10; H17 -1.24 2.71 3.91; H18 -1.76 1.47 2.77; C19 0.15 1.08 3.71; H20 -0.41 0.26 4.18; H21 0.71 1.59 4.52; Ru(s) -1.53 -0.84 0.06; Ru(s) 1.21 -0.88 0.01; Ru(s) -0.19 1.62 0.13; Ru(s) 2.52 1.49 0.05; Ru(s) 1.19 3.89 0.02; Ru(s) -1.56 3.81 -0.01"}}, "run_times": ["a search for a fragment's poses with the learned potential PET-MAD (85 atoms): 695 s on 16 vCPUs (Intel Xeon).", "a search for a step's saddles with the learned potential PET-MAD (85 atoms): 776 s on 16 vCPUs (Intel Xeon).", "rev-vdW-DF2 search for a saddle and its ends in our DFT code, with the learned potential PET-MAD choosing the steps, 2 runs (85 atoms): 502 to 1,451 s each on 16 vCPUs (AMD EPYC, Intel Xeon).", "rev-vdW-DF2 relaxation of a slab in our DFT code (64 atoms): 29 s on 16 vCPUs (AMD EPYC).", "rev-vdW-DF2 single point on a slab in our DFT code, with a search for lower electronic states, 3 runs (64 to 85 atoms): 18 to 319 s each on 16 vCPUs (AMD EPYC).", "r²SCAN+rVV10 single point on a slab in our DFT code, with a search for lower electronic states, 2 runs (64 to 85 atoms): 115 to 162 s each on 16 vCPUs (AMD EPYC).", "optB88-vdW single point on a slab in our DFT code, with a search for lower electronic states, 2 runs (64 to 85 atoms): 35 to 79 s each on 16 vCPUs (AMD EPYC, Intel Xeon).", "RPBE single point on a slab in our DFT code, with a search for lower electronic states, 2 runs (64 to 85 atoms): 31 to 45 s each on 16 vCPUs (AMD EPYC).", "searches for saddles and their ends with a learned potential, and not DFT (85 atoms): 12 s on one shared H100.", "rev-vdW-DF2 force constants of an adsorbate by finite differences in our DFT code, 4 runs (85 atoms): 442 to 572 s each on 16 vCPUs (AMD EPYC)."]}